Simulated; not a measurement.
{"formula": "Cs2ReO3Cl3", "space_group": "Pnma", "property": "orbital make-up of the electronic states", "method": {"name": "r²SCAN+rVV10, with Löwdin's projections of the states", "program": "our DFT code", "known_error": "In our tests on 61 crystals, our DFT code and VASP agreed within 0.05 eV on a centre and 1 point on a share nine times in ten, but another choice of orbitals often changes a share by 10 to 60% of itself, and typically moves a centre by 0.1 eV, or by 0.3 for an early metal's d and 0.7 for a metal's p."}, "notes": ["Our DFT code projects the states on free atoms' orbitals, made orthogonal by Löwdin's method, and our own script averages over energy, so counts and shares are approximate.", "A shell's centre is the mean energy of the middle 80% of its filled states, over all its element's atoms, and its marks are the means around their 10% and 90% points. Its count includes its share of the bonds, so a formally empty shell has one too.", "What a shell has below the lowest energy that is counted, as in the 2s bands of N, O and F, is left out, so its count can be short.", "Energies are from the valence-band top, and states are counted down to −12 eV, or −17 for Cs 5p. A shell may have gaps between its marks, so its centre is a mean and needn't be a level. Weight in a distant band can pull a mark far out, and the centre too.", "The shares of the highest filled and the lowest empty state are means over any states that are degenerate with them. Those within 0.3 eV can differ, since a flatter band nearby can outweigh that state.", "The rest of the states lies in shells that aren't named, such as most elements' outer s, or in no orbital, as between the atoms. Most metals' empty p shells aren't projected on, so their neighbours' counts and shares take in part of that weight.", "The empty d shell of Cs isn't projected on, so the other atoms' shares take in part of that weight.", "These states are calculated without spin–orbit coupling, which would split Cs 5p and Re 5d.", "The remaining notes are on the crystal's structure and ground state.", "The gap in r²SCAN+rVV10 is typically 20 to 30% too narrow, by our tests."], "structure": {"cell": {"a": 10.477, "b": 6.896, "c": 12.474}, "sites": [["Cs", "4c", 0.0365, 0.25, 0.1783], ["Cs", "4c", 0.3406, 0.25, 0.9086], ["Re", "4c", 0.3136, 0.25, 0.5658], ["O", "4c", 0.4174, 0.25, 0.6723], ["O", "8d", 0.1356, 0.5541, 0.9915], ["Cl", "4c", 0.118, 0.25, 0.4447], ["Cl", "8d", 0.1767, 0.0164, 0.6691]], "relaxed_in": "r²SCAN+rVV10", "starting_structure": "a calculated one from the Materials Project"}, "values": {"filled_shells": {"Cs 5p": {"electrons_per_atom": 6.0, "centre_eV": -6.02, "lower_mark_eV": -6.4, "upper_mark_eV": -4.9}, "Re 5d": {"electrons_per_atom": 4.0, "centre_eV": -4.85, "lower_mark_eV": -5.8, "upper_mark_eV": -4.3}, "O 2p": {"electrons_per_atom": 4.6, "centre_eV": -3.06, "lower_mark_eV": -5.4, "upper_mark_eV": -1.1}, "Cl 3p": {"electrons_per_atom": 5.6, "centre_eV": -1.16, "lower_mark_eV": -3.3, "upper_mark_eV": -0.3}}, "shares_within_0.3_eV_of_the_valence_band_top_percent": {"Cl 3p": 92, "O 2p": 6, "the rest": 1}, "shares_within_0.3_eV_of_the_conduction_band_bottom_percent": {"Re 5d": 50, "O 2p": 35, "Cl 3p": 10, "the rest": 5}, "shares_of_the_highest_filled_state_percent": {"Cl 3p": 95, "O 2p": 4, "the rest": 1}, "shares_of_the_lowest_empty_state_percent": {"Re 5d": 50, "O 2p": 34, "Cl 3p": 10, "the rest": 6}}, "ground_state": {"method": "r²SCAN+rVV10", "program": "our DFT code", "energy_above_hull_meV_per_atom": 0, "magnetic_order": "none"}, "notes_on_the_results": {"notes": ["The highest energy at which Cs 5p holds most of the states is −5.80 eV, and the next band begins 0.50 eV above that."]}, "run_times": {"this_property": ["Our DFT code, r²SCAN+rVV10 single point with density of states (36 atoms, 36 k-points, 240-point k-mesh for the density of states): 98 s on 16 vCPUs (AMD EPYC)."]}}